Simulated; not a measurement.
{"series": "Core levels after adsorption of NMe3 on the close-packed faces of bare metals", "what_changes": "the metal", "about": "These values are gathered from the members' own records, and the series may have further members that aren't given here. A pair of members is compared in the methods that have both. The methods disagree on it if two put it in opposite orders, each by more than any stated margin, and it's otherwise too close to tell if one is within that margin. Signs are counted likewise. A percentage is null where the mean size is within the margin. Agreement between methods doesn't show that they're right.", "quantities": [{"quantity": "N 1s binding energy from the Fermi level, in eV", "methods_and_checks": ["Plane-wave PAW DFT in VASP 6.6.1, as the difference of total energies with and without a core hole, corrected on a surface for the hole's periodic images. Each functional takes the same structure, which r²SCAN+rVV10 in our DFT code relaxed, mostly from a learned potential's proposal. Each element's binding energies are tied to one measured line, so the functionals' agreement on their size shows little, and it's their changes between members that test them. The runs have a frozen core, and on our test molecules r²SCAN's 2p shifts of Al, Si, P and S were on average 6 to 7% larger than all-electron PySCF's, by up to 0.6 eV, and some metals' were off by as large a share or more. A small shift whose initial- and final-state parts nearly cancel can be off by a larger one. A member with unlike atoms of an element gives the sort that its note names. Unless the quantity names an element, that atom can be of another element from one member to the next, as the one that binds comes first. Outside metals each face has its own zero, its vacuum level, so a change of binding energy between faces includes that of their potentials, and spectra wouldn't show it as it stands. Members can differ in their site and coverage, and their own records have the known errors."], "members": [{"member": "bare Co(0001)", "note": "1s of N in NMe3, bonded to 3 C, and to Co of the surface; its sort is unchecked against measurements", "r²SCAN": 399.93, "RPBE": 400.02, "PBEsol": 400.06}, {"member": "bare Cu(111)", "note": "1s of N in NMe3, bonded to 3 C, and to Cu of the surface; its sort is unchecked against measurements", "r²SCAN": 399.95, "RPBE": 400.01, "PBEsol": 400.03}, {"member": "bare Mo(110)", "note": "1s of N in NMe3, bonded to 3 C, and to Mo of the surface; its sort is unchecked against measurements", "r²SCAN": 400.38, "RPBE": 400.39, "PBEsol": 400.46}, {"member": "bare Ru(0001)", "note": "1s of N in NMe3, bonded to 3 C, and to Ru of the surface; its sort is unchecked against measurements", "r²SCAN": 400.14, "RPBE": 400.16, "PBEsol": 400.21}, {"member": "bare Rh(111)", "note": "1s of N in NMe3, bonded to 3 C, and to Rh of the surface; its sort is unchecked against measurements", "r²SCAN": 400.11, "RPBE": 400.13, "PBEsol": 400.17}, {"member": "bare W(110)", "note": "1s of N in NMe3, bonded to 3 C, and to W of the surface; its sort is unchecked against measurements", "r²SCAN": 400.32, "RPBE": 400.36, "PBEsol": 400.44}, {"member": "bare Ir(111)", "note": "1s of N in NMe3, bonded to 3 C, and to Ir of the surface; its sort is unchecked against measurements", "r²SCAN": 400.01, "RPBE": 400.07, "PBEsol": 400.14}], "agreement": {"margin": 0.1, "all methods": {"on_each_member's_sign": {"agree": 7, "disagree": 0}, "on_each_pair's_order": {"agree": 14, "disagree": 0, "too_close_to_tell": 7}}, "RPBE against r²SCAN": {"on_each_member's_sign": {"agree": 7, "disagree": 0}, "on_each_pair's_order": {"agree": 14, "disagree": 0, "too_close_to_tell": 7}, "mean_difference": 0.0429, "mean_absolute_difference_as_percent_of_the_mean_size": 0.0, "mean_absolute_difference_in_changes_between_members_as_percent_of_their_mean_size": 16.2}, "PBEsol against r²SCAN": {"on_each_member's_sign": {"agree": 7, "disagree": 0}, "on_each_pair's_order": {"agree": 14, "disagree": 0, "too_close_to_tell": 7}, "mean_difference": 0.0957, "mean_absolute_difference_as_percent_of_the_mean_size": 0.0, "mean_absolute_difference_in_changes_between_members_as_percent_of_their_mean_size": 16.7}}}, {"quantity": "shift from free NMe3's N bonded to 3 C, in eV", "methods_and_checks": ["Plane-wave PAW DFT in VASP 6.6.1, as the difference of total energies with and without a core hole, corrected on a surface for the hole's periodic images. Each functional takes the same structure, which r²SCAN+rVV10 in our DFT code relaxed, mostly from a learned potential's proposal. Each element's binding energies are tied to one measured line, so the functionals' agreement on their size shows little, and it's their changes between members that test them. The runs have a frozen core, and on our test molecules r²SCAN's 2p shifts of Al, Si, P and S were on average 6 to 7% larger than all-electron PySCF's, by up to 0.6 eV, and some metals' were off by as large a share or more. A small shift whose initial- and final-state parts nearly cancel can be off by a larger one. A member with unlike atoms of an element gives the sort that its note names. Unless the quantity names an element, that atom can be of another element from one member to the next, as the one that binds comes first. Outside metals each face has its own zero, its vacuum level, so a change of binding energy between faces includes that of their potentials, and spectra wouldn't show it as it stands. Members can differ in their site and coverage, and their own records have the known errors."], "members": [{"member": "bare Co(0001)", "note": "1s of N in NMe3, bonded to 3 C, and to Co of the surface; counted from free NMe3's N bonded to 3 C; its sort is unchecked against measurements", "r²SCAN": 0.2, "RPBE": 0.07, "PBEsol": 0.25}, {"member": "bare Cu(111)", "note": "1s of N in NMe3, bonded to 3 C, and to Cu of the surface; counted from free NMe3's N bonded to 3 C; its sort is unchecked against measurements", "r²SCAN": 0.06, "RPBE": -0.12, "PBEsol": 0.03}, {"member": "bare Mo(110)", "note": "1s of N in NMe3, bonded to 3 C, and to Mo of the surface; counted from free NMe3's N bonded to 3 C; its sort is unchecked against measurements", "r²SCAN": 0.26, "RPBE": 0.09, "PBEsol": 0.28}, {"member": "bare Ru(0001)", "note": "1s of N in NMe3, bonded to 3 C, and to Ru of the surface; counted from free NMe3's N bonded to 3 C; its sort is unchecked against measurements", "r²SCAN": 0.44, "RPBE": 0.29, "PBEsol": 0.47}, {"member": "bare Rh(111)", "note": "1s of N in NMe3, bonded to 3 C, and to Rh of the surface; counted from free NMe3's N bonded to 3 C; its sort is unchecked against measurements", "r²SCAN": 0.49, "RPBE": 0.35, "PBEsol": 0.54}, {"member": "bare W(110)", "note": "1s of N in NMe3, bonded to 3 C, and to W of the surface; counted from free NMe3's N bonded to 3 C; its sort is unchecked against measurements", "r²SCAN": 0.48, "RPBE": 0.31, "PBEsol": 0.44}, {"member": "bare Ir(111)", "note": "1s of N in NMe3, bonded to 3 C, and to Ir of the surface; counted from free NMe3's N bonded to 3 C; its sort is unchecked against measurements", "r²SCAN": 0.82, "RPBE": 0.68, "PBEsol": 0.86}], "agreement": {"margin": 0.1, "all methods": {"on_each_member's_sign": {"agree": 4, "disagree": 0, "too_close_to_tell": 3}, "on_each_pair's_order": {"agree": 17, "disagree": 0, "too_close_to_tell": 4}}, "RPBE against r²SCAN": {"on_each_member's_sign": {"agree": 4, "disagree": 0, "too_close_to_tell": 3}, "on_each_pair's_order": {"agree": 17, "disagree": 0, "too_close_to_tell": 4}, "mean_difference": -0.154, "mean_absolute_difference_as_percent_of_the_mean_size": 39.3, "mean_absolute_difference_in_changes_between_members_as_percent_of_their_mean_size": 7.8}, "PBEsol against r²SCAN": {"on_each_member's_sign": {"agree": 6, "disagree": 0, "too_close_to_tell": 1}, "on_each_pair's_order": {"agree": 17, "disagree": 0, "too_close_to_tell": 4}, "mean_difference": 0.0171, "mean_absolute_difference_as_percent_of_the_mean_size": 9.5, "mean_absolute_difference_in_changes_between_members_as_percent_of_their_mean_size": 14.6}}}, {"quantity": "C 1s binding energy from the Fermi level, in eV", "methods_and_checks": ["Plane-wave PAW DFT in VASP 6.6.1, as the difference of total energies with and without a core hole, corrected on a surface for the hole's periodic images. Each functional takes the same structure, which r²SCAN+rVV10 in our DFT code relaxed, mostly from a learned potential's proposal. Each element's binding energies are tied to one measured line, so the functionals' agreement on their size shows little, and it's their changes between members that test them. The runs have a frozen core, and on our test molecules r²SCAN's 2p shifts of Al, Si, P and S were on average 6 to 7% larger than all-electron PySCF's, by up to 0.6 eV, and some metals' were off by as large a share or more. A small shift whose initial- and final-state parts nearly cancel can be off by a larger one. A member with unlike atoms of an element gives the sort that its note names. Unless the quantity names an element, that atom can be of another element from one member to the next, as the one that binds comes first. Outside metals each face has its own zero, its vacuum level, so a change of binding energy between faces includes that of their potentials, and spectra wouldn't show it as it stands. Members can differ in their site and coverage, and their own records have the known errors."], "members": [{"member": "bare Co(0001)", "note": "1s of C in NMe3, bonded to 3 H and N; its sort is unchecked against measurements", "r²SCAN": 285.59, "RPBE": 285.61, "PBEsol": 285.5}, {"member": "bare Cu(111)", "note": "1s of C in NMe3, bonded to 3 H and N; its sort is unchecked against measurements", "r²SCAN": 285.7, "RPBE": 285.7, "PBEsol": 285.58}, {"member": "bare Mo(110)", "note": "1s of C in NMe3, bonded to 3 H and N; its sort is unchecked against measurements", "r²SCAN": 285.82, "RPBE": 285.77, "PBEsol": 285.69}, {"member": "bare Ru(0001)", "note": "1s of C in NMe3, bonded to 3 H and N; its sort is unchecked against measurements", "r²SCAN": 285.54, "RPBE": 285.49, "PBEsol": 285.39}, {"member": "bare Rh(111)", "note": "1s of C in NMe3, bonded to 3 H and N; its sort is unchecked against measurements", "r²SCAN": 285.5, "RPBE": 285.46, "PBEsol": 285.34}, {"member": "bare W(110)", "note": "1s of C in NMe3, bonded to 3 H and N; its sort is unchecked against measurements", "r²SCAN": 285.68, "RPBE": 285.67, "PBEsol": 285.6}, {"member": "bare Ir(111)", "note": "1s of C in NMe3, bonded to 3 H and N; its sort is unchecked against measurements", "r²SCAN": 285.26, "RPBE": 285.27, "PBEsol": 285.17}], "agreement": {"margin": 0.1, "all methods": {"on_each_member's_sign": {"agree": 7, "disagree": 0}, "on_each_pair's_order": {"agree": 13, "disagree": 0, "too_close_to_tell": 8}}, "RPBE against r²SCAN": {"on_each_member's_sign": {"agree": 7, "disagree": 0}, "on_each_pair's_order": {"agree": 13, "disagree": 0, "too_close_to_tell": 8}, "mean_difference": -0.0171, "mean_absolute_difference_as_percent_of_the_mean_size": 0.0, "mean_absolute_difference_in_changes_between_members_as_percent_of_their_mean_size": 16.7}, "PBEsol against r²SCAN": {"on_each_member's_sign": {"agree": 7, "disagree": 0}, "on_each_pair's_order": {"agree": 14, "disagree": 0, "too_close_to_tell": 7}, "mean_difference": -0.117, "mean_absolute_difference_as_percent_of_the_mean_size": 0.0, "mean_absolute_difference_in_changes_between_members_as_percent_of_their_mean_size": 18.0}}}, {"quantity": "shift from free NMe3's C bonded to 3 H and N, in eV", "methods_and_checks": ["Plane-wave PAW DFT in VASP 6.6.1, as the difference of total energies with and without a core hole, corrected on a surface for the hole's periodic images. Each functional takes the same structure, which r²SCAN+rVV10 in our DFT code relaxed, mostly from a learned potential's proposal. Each element's binding energies are tied to one measured line, so the functionals' agreement on their size shows little, and it's their changes between members that test them. The runs have a frozen core, and on our test molecules r²SCAN's 2p shifts of Al, Si, P and S were on average 6 to 7% larger than all-electron PySCF's, by up to 0.6 eV, and some metals' were off by as large a share or more. A small shift whose initial- and final-state parts nearly cancel can be off by a larger one. A member with unlike atoms of an element gives the sort that its note names. Unless the quantity names an element, that atom can be of another element from one member to the next, as the one that binds comes first. Outside metals each face has its own zero, its vacuum level, so a change of binding energy between faces includes that of their potentials, and spectra wouldn't show it as it stands. Members can differ in their site and coverage, and their own records have the known errors."], "members": [{"member": "bare Co(0001)", "note": "1s of C in NMe3, bonded to 3 H and N; counted from free NMe3's C bonded to 3 H and N; its sort is unchecked against measurements", "r²SCAN": -0.66, "RPBE": -0.82, "PBEsol": -0.68}, {"member": "bare Cu(111)", "note": "1s of C in NMe3, bonded to 3 H and N; counted from free NMe3's C bonded to 3 H and N; its sort is unchecked against measurements", "r²SCAN": -0.72, "RPBE": -0.91, "PBEsol": -0.78}, {"member": "bare Mo(110)", "note": "1s of C in NMe3, bonded to 3 H and N; counted from free NMe3's C bonded to 3 H and N; its sort is unchecked against measurements", "r²SCAN": -0.82, "RPBE": -1.01, "PBEsol": -0.85}, {"member": "bare Ru(0001)", "note": "1s of C in NMe3, bonded to 3 H and N; counted from free NMe3's C bonded to 3 H and N; its sort is unchecked against measurements", "r²SCAN": -0.68, "RPBE": -0.86, "PBEsol": -0.72}, {"member": "bare Rh(111)", "note": "1s of C in NMe3, bonded to 3 H and N; counted from free NMe3's C bonded to 3 H and N; its sort is unchecked against measurements", "r²SCAN": -0.63, "RPBE": -0.79, "PBEsol": -0.66}, {"member": "bare W(110)", "note": "1s of C in NMe3, bonded to 3 H and N; counted from free NMe3's C bonded to 3 H and N; its sort is unchecked against measurements", "r²SCAN": -0.67, "RPBE": -0.87, "PBEsol": -0.76}, {"member": "bare Ir(111)", "note": "1s of C in NMe3, bonded to 3 H and N; counted from free NMe3's C bonded to 3 H and N; its sort is unchecked against measurements", "r²SCAN": -0.45, "RPBE": -0.6, "PBEsol": -0.46}], "agreement": {"margin": 0.1, "all methods": {"on_each_member's_sign": {"agree": 7, "disagree": 0}, "on_each_pair's_order": {"agree": 9, "disagree": 0, "too_close_to_tell": 12}}, "RPBE against r²SCAN": {"on_each_member's_sign": {"agree": 7, "disagree": 0}, "on_each_pair's_order": {"agree": 10, "disagree": 0, "too_close_to_tell": 11}, "mean_difference": -0.176, "mean_absolute_difference_as_percent_of_the_mean_size": 26.6, "mean_absolute_difference_in_changes_between_members_as_percent_of_their_mean_size": 18.3}, "PBEsol against r²SCAN": {"on_each_member's_sign": {"agree": 7, "disagree": 0}, "on_each_pair's_order": {"agree": 9, "disagree": 0, "too_close_to_tell": 12}, "mean_difference": -0.04, "mean_absolute_difference_as_percent_of_the_mean_size": 6.0, "mean_absolute_difference_in_changes_between_members_as_percent_of_their_mean_size": 25.2}}}, {"quantity": "shift from the substrate's own line, of a surface atom that the species has changed, in eV", "methods_and_checks": ["Plane-wave PAW DFT in VASP 6.6.1, as the difference of total energies with and without a core hole, corrected on a surface for the hole's periodic images. Each functional takes the same structure, which r²SCAN+rVV10 in our DFT code relaxed, mostly from a learned potential's proposal. Each element's binding energies are tied to one measured line, so the functionals' agreement on their size shows little, and it's their changes between members that test them. The runs have a frozen core, and on our test molecules r²SCAN's 2p shifts of Al, Si, P and S were on average 6 to 7% larger than all-electron PySCF's, by up to 0.6 eV, and some metals' were off by as large a share or more. A small shift whose initial- and final-state parts nearly cancel can be off by a larger one. A member with unlike atoms of an element gives the sort that its note names. Unless the quantity names an element, that atom can be of another element from one member to the next, as the one that binds comes first. Outside metals each face has its own zero, its vacuum level, so a change of binding energy between faces includes that of their potentials, and spectra wouldn't show it as it stands. Members can differ in their site and coverage, and their own records have the known errors."], "members": [{"member": "bare Co(0001)", "note": "2p3/2 of surface Co bonded to 9 Co, and to N of the species; its own record has a doubt; its sort is unchecked against measurements", "r²SCAN": -0.1, "RPBE": -0.16, "PBEsol": -0.15}, {"member": "bare Cu(111)", "note": "2p3/2 of surface Cu bonded to 9 Cu, and to N of the species; its sort is unchecked against measurements", "r²SCAN": -0.38, "RPBE": -0.38, "PBEsol": -0.38}, {"member": "bare Mo(110)", "note": "3d5/2 of surface Mo bonded to 10 Mo, and to N of the species; its sort is unchecked against measurements", "r²SCAN": -0.07, "RPBE": -0.1, "PBEsol": -0.09}, {"member": "bare Ru(0001)", "note": "3d5/2 of surface Ru bonded to 9 Ru, and to N of the species; its sort is unchecked against measurements", "r²SCAN": -0.2, "RPBE": -0.2, "PBEsol": -0.17}, {"member": "bare Rh(111)", "note": "3d5/2 of surface Rh bonded to 9 Rh, and to N of the species; its sort is unchecked against measurements", "r²SCAN": -0.11, "RPBE": -0.15, "PBEsol": -0.14}, {"member": "bare W(110)", "note": "4f7/2 of surface W bonded to 10 W, and to N of the species; its sort is unchecked against measurements", "r²SCAN": -0.08, "RPBE": -0.08, "PBEsol": -0.07}, {"member": "bare Ir(111)", "note": "4f7/2 of surface Ir bonded to 9 Ir, and to N of the species; its sort is unchecked against measurements", "r²SCAN": -0.18, "RPBE": -0.19, "PBEsol": -0.18}], "agreement": {"margin": 0.1, "all methods": {"on_each_member's_sign": {"agree": 4, "disagree": 0, "too_close_to_tell": 3}, "on_each_pair's_order": {"agree": 6, "disagree": 0, "too_close_to_tell": 15}}, "RPBE against r²SCAN": {"on_each_member's_sign": {"agree": 4, "disagree": 0, "too_close_to_tell": 3}, "on_each_pair's_order": {"agree": 7, "disagree": 0, "too_close_to_tell": 14}, "mean_difference": -0.02, "mean_absolute_difference_as_percent_of_the_mean_size": 12.5, "mean_absolute_difference_in_changes_between_members_as_percent_of_their_mean_size": 23.2}, "PBEsol against r²SCAN": {"on_each_member's_sign": {"agree": 4, "disagree": 0, "too_close_to_tell": 3}, "on_each_pair's_order": {"agree": 6, "disagree": 0, "too_close_to_tell": 15}, "mean_difference": -0.00857, "mean_absolute_difference_as_percent_of_the_mean_size": 12.5, "mean_absolute_difference_in_changes_between_members_as_percent_of_their_mean_size": 27.2}}}]}